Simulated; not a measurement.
{"formula": "KBrO3", "space_group": "R3m", "property": "second-order optical susceptibility", "method": {"name": "r²SCAN perturbation theory to third order, for the electrons at low frequency with the ions held", "program": "The DFT code, with our own scripts for the figures over directions", "known_error": "In our tests on 17 crystals with gaps over 1.5 eV in r²SCAN, a main entry was typically 15% from the one measured with infrared light and at worst 3 times it, in NaNO₂, and small entries were far rougher."}, "notes": ["The response has local fields but no excitons, and keeps r²SCAN's own gap, which is about 4.2 eV on its k-mesh, though a mesh can miss the band edges.", "d is half of χ⁽²⁾, in Voigt's notation with x along a and z along c. Symmetry, and Kleinman's at low frequency, gives the entries that aren't listed, and all change sign in the inverted crystal.", "A powder's d is Kurtz and Perry's root mean square over orientations, which ignores phase matching. The largest d is a size, without its sign.", "Miller's ratio is the powder's d over the cube of the mean linear susceptibility.", "The remaining notes are on the crystal's structure and ground state.", "The gap in r²SCAN is typically 20 to 30% too narrow, by our tests."], "structure": {"cell": {"a": 5.955, "c": 8.268}, "sites": [["K", "3a", 0, 0, 0], ["Br", "3a", 0, 0, 0.4918], ["O", "9b", 0.1468, 0.8532, 0.4081]], "relaxed_in": "r²SCAN", "starting_structure": "a measured one from the Crystallography Open Database"}, "values": {"powder_d_pm_per_V": 2.88, "largest_d_with_pump_and_harmonic_polarised_alike_pm_per_V": 3.71, "light_polarised_for_that_d": "at θ = 44° from z and φ = 30° from x", "d_pm_per_V": {"d33": 3.12, "d31": 2.16, "d22": -0.89}, "refractive_indices_for_light_polarised": {"across c": 1.703, "along c": 1.571}, "miller_ratio_pm_per_V": 0.532}, "measured": ["Measured: refractive index 1.678 (powder, at 589 nm, in the basal plane, grain immersion).", "Measured: refractive index 1.599 (trigonal, at 589 nm, along c).", "Measured: refractive index 1.678 (trigonal, at 589 nm, in the basal plane).", "Measured: refractive index 1.68 (rhombohedral, single crystal, at 589 nm, in the basal plane)."], "ground_state": {"method": "r²SCAN", "program": "dft", "energy_above_hull_meV_per_atom": 145, "magnetic_order": "none"}, "run_times": {"this_property": ["r²SCAN DFPT Raman tensors and χ⁽²⁾ with their ground state (5 atoms, 4×4×4 k-mesh, 6×6×6 k-mesh for the density and further k-points of its own for the field's response): 48 s on 16 vCPUs (Intel Xeon)."]}}